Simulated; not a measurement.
{"formula": "K2TcBr5Cl", "space_group": "I4mm", "property": "effective masses", "method": {"name": "r²SCAN+rVV10 without spin–orbit coupling or phonons, as the bare bands' conductivity masses, averaged over each edge's carriers at 300 K", "program": "The DFT code and BoltzTraP2 26.3.1", "known_error": "We have no test on magnets, whose masses depend strongly on the functional."}, "notes": ["A carrier's mass is the harmonic mean over directions.", "The distance to the next band is the least at one k-point, among the states within 0.1 eV of the edge.", "The masses are averaged over magnetic domains.", "The moments are held in their order, which a real crystal may have lost at 300 K. Another order, even of nearly the same energy, can halve or double a heavy mass.", "The remaining notes are on the crystal's structure and ground state.", "Without a U, the gap in r²SCAN+rVV10 of a compound with moments on an open d shell can be several times too narrow.", "r²SCAN+rVV10 can choose the wrong magnetic order, or give one to a crystal that really has none."], "caution": "Some of these results are doubtful; see the notes after them.", "structure": {"cell": {"a": 7.259, "c": 10.075}, "sites": [["K", "4b", 0, 0.5, 0], ["Tc", "2a", 0, 0, 0.2481], ["Br", "2a", 0, 0, 0.4963], ["Br", "8c", 0.245, 0.245, 0.2499], ["Cl", "2a", 0, 0, 0.0136]], "relaxed_in": "r²SCAN+rVV10", "starting_structure": "a calculated one from the Alexandria database"}, "values": {"electron_mass_mₑ": 1.7, "electron_masses_by_direction_mₑ": {"in the ab plane": 2.2, "along c": 1.2}, "electron_density_of_states_mass_mₑ": 2.7, "effective_density_of_conduction_states_at_300_K_per_cm3": 1.1e+20, "distance_to_the_next_conduction_band_of_its_spin_eV": 0.11, "hole_mass_mₑ": 2.1, "hole_masses_by_direction_mₑ": {"in the ab plane": 2.2, "along c": 1.9}, "hole_density_of_states_mass_mₑ": 4.2, "effective_density_of_valence_states_at_300_K_per_cm3": 2.2e+20, "distance_to_the_next_valence_band_of_its_spin_eV": 0.0}, "ground_state": {"method": "r²SCAN+rVV10", "program": "dft", "energy_above_hull_meV_per_atom": 8, "magnetic_order": "antiferromagnetic"}, "notes_on_the_results": {"notes": ["HSE06 puts a band edge in another valley, so the masses may differ from these.", "The magnetic cell is twice as large as the crystal's primitive cell. That folds the bands, so the next band can be the same one, brought from another wavevector."]}, "run_times": {"this_property": ["r²SCAN+rVV10 single point with band energies, 6 runs (18 atoms, 72 k-points, spin-polarised): from 26 s (bands at 1 k-point) to 2.8 min (bands at 257 k-points) on 16 vCPUs (Intel Xeon), summing to 11 min.", "BoltzTraP2, band interpolation and Boltzmann transport (18 atoms, 22 bands, 411 irreducible k-points): 5 s on 4 vCPUs (AMD EPYC).", "Together these used 2.9 vCPU-hours."]}}